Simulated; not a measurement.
{"formula": "Ba2Bi3", "space_group": "Pnna", "property": "Bader charges", "method": {"name": "r²SCAN+rVV10, with Bader's analysis of the density", "program": "our DFT code", "known_error": "In our tests on over 100 crystals, our DFT code's and VASP's mean charges of an element differed by 0.01 e in the median, and by about 0.3 e at most, in perchlorates, where our DFT code's match a calculation with all the electrons."}, "notes": ["Sites are numbered by element in the order of the structure's list, and are given only where an element's atoms differ by 0.05 e or more.", "A Bader charge is not an oxidation state: in a salt it's usually smaller, and in an alloy it also counts how the atoms share the space.", "Our own script averages the atoms' charges, and gives any maximum of the density on a bond between two like atoms of a non-metal or metalloid to those atoms.", "Electrons between the atoms, as in an electride, count as an atom's unless the density has a maximum there.", "The values leave out spin–orbit coupling."], "structure": {"cell": {"a": 16.287, "b": 7.008, "c": 6.862}, "sites": [["Ba", "4c", 0.25, 0, 0.0483], ["Ba", "4d", 0.001, 0.25, 0.25], ["Bi", "4d", 0.4236, 0.25, 0.25], ["Bi", "8e", 0.1583, 0.05, 0.5659]], "relaxed_in": "r²SCAN+rVV10", "starting_structure": "a guess, made by putting other elements into another crystal's structure, and relaxing or resizing it with learned potentials"}, "values": {"mean_charges_e": {"Ba": 1.25, "Bi": -0.83}, "charges_of_unlike_sites_e": {"Bi1": -1.04, "Bi2": -0.73}, "mean_basin_volumes_Å3": {"Ba": 30.0, "Bi": 45.3}}, "ground_state": {"method": "r²SCAN+rVV10", "program": "our DFT code", "energy_above_hull_meV_per_atom": 16, "magnetic_order": "none"}, "notes_on_the_results": {"notes": ["The remaining notes are on the crystal's structure and ground state.", "The crystal lies 16 meV per atom above another structure of this formula, a measured one (COD 4311686) in space group Immm."]}, "run_times": {"this_property": ["Our DFT code, r²SCAN+rVV10 single point with Bader charges (20 atoms, 147 k-points): 31 s on 16 vCPUs (Intel Xeon)."]}}